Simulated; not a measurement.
{"formula": "Sc3Mg3Ag2", "space_group": "Pmmm", "property": "Bader charges", "method": {"name": "r²SCAN, with Bader's analysis of the density", "program": "our DFT code", "known_error": "In our tests on over 100 crystals, our DFT code's and VASP's mean charges of an element differed by 0.01 e in the median, and by about 0.3 e at most, in perchlorates, where our DFT code's match a calculation with all the electrons."}, "notes": ["Sites are numbered by element in the order of the structure's list, and are given only where an element's atoms differ by 0.05 e or more.", "A Bader charge is not an oxidation state: in a salt it's usually smaller, and in an alloy it also counts how the atoms share the space.", "Our own script averages the atoms' charges, and gives any maximum of the density on a bond between two like atoms of a non-metal or metalloid to those atoms.", "Electrons between the atoms, as in an electride, count as an atom's unless the density has a maximum there."], "caution": "Some of these results are doubtful; see the notes after them.", "structure": {"cell": {"a": 4.781, "b": 4.848, "c": 7.19}, "sites": [["Sc", "1a", 0, 0, 0], ["Sc", "1c", 0, 0, 0.5], ["Sc", "1f", 0.5, 0.5, 0], ["Mg", "1h", 0.5, 0.5, 0.5], ["Mg", "2r", 0, 0.5, 0.2587], ["Ag", "2s", 0.5, 0, 0.2437]], "relaxed_in": "r²SCAN", "starting_structure": "a calculated one from the Alexandria database"}, "values": {"mean_charges_e": {"Sc": 1.27, "Mg": null, "Ag": -2.5}, "charges_of_unlike_sites_e": {"Sc1": 1.33, "Sc2": 1.22, "Sc3": 1.25}, "mean_basin_volumes_Å3": {"Sc": 14.5, "Mg": 13.2, "Ag": 37.8}, "electrons_outside_the_atoms_per_formula_unit": null}, "ground_state": {"method": "r²SCAN", "program": "our DFT code", "energy_above_hull_meV_per_atom": 30, "magnetic_order": "none"}, "notes_on_the_results": {"notes": ["The density has maxima away from the nuclei, whose 0.94 electrons per formula unit belong to no atom.", "Some are so faint that a small change of the density could remove them. Mg has +0.71 e with them and about +0.40 without, so its charge is not settled.", "The basins leave out 5% of the cell, where the density is under 0.001 electrons per bohr³ or belongs to no atom."]}, "run_times": {"this_property": ["Our DFT code, r²SCAN single point with Bader charges (8 atoms, 540 k-points): 24 s on 4 vCPUs (AMD EPYC)."]}}